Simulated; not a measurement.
{"formula": "Ni12CuGa3", "space_group": "P4/mmm", "property": "relaxed structure and formation energy", "method": {"name": "r²SCAN", "program": "dft", "known_error": "On magnetic metals in our tests, it missed measured formation enthalpies by 0.08 eV per atom and volumes by 2% on average. Its competing phases and elements may have used any of our builds. Put on one zero, their energies agreed within 0.13 meV per atom in nine of ten, but about one magnetic run in fifty ended in another state."}, "notes": ["A learned potential took the relaxation's first steps, and DFT finished it. No distortion of lower symmetry was looked for, except any that an order of spins or orbitals brings, so the crystal may be unstable against one.", "The hull is built from a list of measured and predicted phases of these elements, in the same method. Most of those were relaxed by a learned potential and then loosely by DFT, which in a few left the potential's cell as it was.", "In our tests the cohesive energies of 22 transition metals missed by 0.4 eV per atom on average, and a compound carries its elements' errors in proportion.", "The states at the Fermi level are averaged over about 0.1 eV.", "A label such as Ni1 counts that element's sites, in the structure's order.", "The formation energy is relative to ferromagnetic fcc Ni, fcc Cu and α-Ga.", "Our list of phases has no other structure of this formula, so none was compared.", "r²SCAN can give a metal moments that are too large, or that the real one lacks, and can choose the wrong order."], "values": {"formation_energy_eV_per_atom": -0.189, "energy_above_hull_meV_per_atom": 20, "cohesive_energy_eV_per_atom": 4.45, "band_gap_eV": 0.0, "states_at_fermi_level_per_eV_per_atom": 0.64, "unenhanced_sommerfeld_coefficient_mJ_per_K2_per_mol_of_atoms": 1.5, "density_g_per_cm3": 9.23, "volume_Å3_per_atom": 10.99, "magnetic_order": "ferromagnetic", "kind_of_order_is_decided_in_this_method": true, "net_moment_μB_per_formula_unit": 4.94, "dimensions_of_bonding": 3, "is_polar": false, "nearest_neighbours_Å": {"Ni–Cu": 2.47, "Ni–Ni": 2.47, "Ni–Ga": 2.5}, "neighbours": {"Ni1": "8 Ni at 2.47 Å and 4 Cu at 2.50 Å [cuboctahedron]", "Ni2, Ni3 and Ni5": "4 Ga at 2.50 to 2.51 Å and 8 Ni at 2.50 to 2.51 Å [cuboctahedron]", "Ni4": "8 Ni (2 at 2.47 and 6 at 2.50 Å), 2 Cu at 2.47 Å and 2 Ga at 2.50 Å [cuboctahedron]", "Cu": "12 Ni (8 at 2.47 and 4 at 2.50 Å) [cuboctahedron]", "Ga1 and Ga2": "12 Ni at 2.50 to 2.51 Å [cuboctahedron]"}, "shortest_distances_of_other_pairs_Å": {"Cu–Ga": 3.5, "Cu–Cu": 3.53, "Ga–Ga": 3.53}, "lowest_mixture_of_other_formulas": [{"formula": "Ni3Ga", "space_group": "Pm-3m", "share_of_atoms": 0.75, "formation_energy_eV_per_atom": -0.278, "structure_is_from": "the Materials Project"}, {"formula": "Ni", "share_of_atoms": 0.188}, {"formula": "Cu", "share_of_atoms": 0.062}], "energy_above_that_mixture_meV_per_atom": 20}, "structure": {"cell": {"a": 3.531, "c": 14.101}, "sites": [["Ni", "1a", 0, 0, 0], ["Ni", "1b", 0, 0, 0.5], ["Ni", "2g", 0, 0, 0.2486], ["Ni", "4i", 0, 0.5, 0.1229], ["Ni", "4i", 0, 0.5, 0.3739], ["Cu", "1c", 0.5, 0.5, 0], ["Ga", "1d", 0.5, 0.5, 0.5], ["Ga", "2h", 0.5, 0.5, 0.248]], "relaxed_in": "r²SCAN", "before_relaxation": {"source": "a calculated one from the Alexandria database", "space_group": "P4/mmm", "cell": {"a": 3.574, "c": 14.186}, "sites": [["Ni", "1a", 0, 0, 0], ["Ni", "1b", 0, 0, 0.5], ["Ni", "2g", 0, 0, 0.248], ["Ni", "4i", 0, 0.5, 0.1227], ["Ni", "4i", 0, 0.5, 0.3737], ["Cu", "1c", 0.5, 0.5, 0], ["Ga", "1d", 0.5, 0.5, 0.5], ["Ga", "2h", 0.5, 0.5, 0.2482]]}}, "notes_on_the_results": {"notes": ["The relaxed crystal is itself among the listed phases, one from Alexandria."]}, "run_times": {"relaxation_and_ground_state": ["The learned potential PET-OMat, first guess at the structure, which DFT may not use (16 atoms): 8 s on 4 vCPUs (AMD EPYC).", "r²SCAN single point, 11 runs (16 atoms): from 14 s (196 k-points, light settings) to 1.8 min (196 k-points, spin-polarised, light settings) on 4 vCPUs, summing to 11 min.", "r²SCAN single point, 4 runs (16 atoms): from 12 s (196 k-points, spin-polarised, light settings) to 46 s (1,176 k-points, spin-polarised) on 16 vCPUs (AMD EPYC), summing to 88 s.", "r²SCAN relaxation, 2 runs (16 atoms, 6 steps): 26 s (256 k-points, spin-polarised) and 33 s (1,176 k-points) on 16 vCPUs (AMD EPYC).", "r²SCAN single point with band energies (16 atoms, 1,176 k-points, bands at 141 k-points, spin-polarised): 51 s on 16 vCPUs (AMD EPYC).", "Together these used 95 vCPU-minutes."]}}